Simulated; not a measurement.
{"formula": "Li2HfO3", "space_group": "C2/c", "property": "point defect", "of": {"defect": "Nb on Hf's site"}, "method": {"name": "DD-RSH-CAM supercell at one k-point, with the atoms held where r²SCAN left them after a search in PBEsol, and corrected for its size", "program": "VASP 6.6.1, with our DFT code for the band gap and the permittivities, and pydefect 0.10.1 for the correction", "known_error": "Seventeen donors' levels were 0.19 eV from measured ones on average, but the six deeper than 0.1 eV were 0.4 off and the worst 1.7."}, "notes": ["Charges from +1 to −3 were calculated, in a supercell of 96 atoms whose images lie 10.7 Å apart. There, at one mean-value k-point, away from Γ, VASP relaxed 22 defect structures with PBEsol, and then, with r²SCAN, the best at each charge that the defect held. A relaxation stops, often at its first step in the second functional, once it is predicted to gain under 4 meV more in the first or 8 meV in the second, and that gain is counted. One that runs out of steps may have up to 50 meV left. The size correction (after Kumagai and Oba) uses a static permittivity of 19 to 47 by axis.", "VASP then ran DD-RSH-CAM on five of the defect's structures and on the perfect cell, with the atoms held. Those are the states that were stable in r²SCAN or might become so, with any other spin that lay lowest in PBEsol but that neither of the two could hold, and the hybrid hasn't tested any other charge. The valence-band top is the perfect cell's highest level, moved by r²SCAN's step from its k-point to the true top, and the gap of 7.7 eV is DD-RSH-CAM's by our DFT code. These values leave out spin–orbit coupling, which narrows the ground state's gap by 0.02 eV. DD-RSH-CAM's share of exact exchange falls from 100% at short range to 27% at long range, which is the inverse of the crystal's electronic permittivity, and is half way between at 0.3 Å. Where a band edge is made of d levels whose shell isn't full, DD-RSH-CAM's gap can be far too wide: by 1 to 3 eV in the monoxides from MnO to NiO (Liu et al., 2020, J. Phys.: Condens. Matter 32, 015502). In our tests it is 0.7 eV too wide in TiO₂, whose shell is empty, and in LiCoO₂, whose cobalt has no moment, it is 6.5 eV where HSE06 gives 4.2.", "Each charge's spin was chosen at a k-point that splits degenerate levels, and in PBEsol unless another came close there, so a higher one may be the true one. Only the nearest neighbours are listed, so longer bonds may be left out.", "The remaining notes are on the crystal's structure and ground state.", "The gap in r²SCAN is typically 20 to 30% too narrow, by our tests."], "caution": "Some of these results are doubtful; see the notes after them.", "values": {"host_band_gap_eV": 7.67, "stable_charges": [1, 0, -1, -2, -3], "transition_levels": [{"charges": "+1/0", "above_valence_band_eV": 4.9, "below_conduction_band_eV": 2.78}, {"charges": "0/-1", "above_valence_band_eV": 5.69, "below_conduction_band_eV": 1.98}, {"charges": "-1/-2", "above_valence_band_eV": 6.38, "below_conduction_band_eV": 1.3}, {"charges": "-2/-3", "above_valence_band_eV": 7.66, "below_conduction_band_eV": 0.01}]}, "structure": {"cell": {"a": 5.363, "b": 8.967, "c": 5.359, "beta": 112.29}, "sites": [["Li", "4e", 0, 0.2407, 0.25], ["Li", "4e", 0, 0.9249, 0.25], ["Hf", "4e", 0, 0.5913, 0.25], ["O", "4c", 0.25, 0.25, 0], ["O", "8f", 0.2298, 0.4243, 0.5135]], "relaxed_in": "r²SCAN", "starting_structure": "a calculated one from the Materials Cloud three-dimensional crystals database, as copied in the data set Massive Atomic Diversity"}, "ground_state": {"method": "r²SCAN", "program": "our DFT code", "energy_above_hull_meV_per_atom": 0, "magnetic_order": "none"}, "notes_on_the_results": {"notes": ["As the Fermi level rises through the gap, the defect's charge goes from +1 to 0, then −1, then −2, then −3. (+1/0) lies 4.90 eV above the valence-band top and 2.78 eV below the conduction-band bottom. (0/−1) lies 5.69 eV above the valence-band top and 1.98 eV below the conduction-band bottom. (−1/−2) lies 6.38 eV above the valence-band top and 1.30 eV below the conduction-band bottom. (−2/−3) lies 7.66 eV above the valence-band top and 0.01 eV below the conduction-band bottom.", "Counting from the valence-band top, the study from r²SCAN's energies, in HSE06's gap of 6.0 eV, has (+1/0) at 4.29 eV; (0/−1) at 4.73 eV; (−1/−2) at 5.31 eV. That puts (+1/0) 1.72 eV, (0/−1) 1.29 eV and (−1/−2) 0.70 eV below HSE06's conduction-band bottom.", "At a charge of +1, it has 6 O at 2.01 to 2.05 Å, where Hf had 6 O at 2.06 to 2.11 Å. At a charge of 0, with one unpaired electron and 86% of the atoms' spin on one Nb, it has 6 O at 2.02 to 2.14 Å, where Hf had 6 O at 2.06 to 2.11 Å. At a charge of −1, with two unpaired electrons and 89% of the atoms' spin on one Nb, it has 6 O at 2.12 to 2.23 Å, where Hf had 6 O at 2.06 to 2.11 Å. At a charge of −2, with three unpaired electrons and 85% of the atoms' spin on one Nb, it has 6 O at 2.19 to 2.24 Å, where Hf had 6 O at 2.06 to 2.11 Å. At a charge of −3, with two unpaired electrons and 86% of the atoms' spin on one Nb, it has 6 O at 2.22 to 2.30 Å, where Hf had 6 O at 2.06 to 2.11 Å.", "Where Nb has a partly filled d or f shell, its levels are less sure, since its structures and spins come from semilocal functionals, and a hybrid too can misplace such a shell. That near the conduction-band bottom, and at so high a charge, (−2/−3) may not lie in the gap at all, given the error of the correction for the cell's size.", "In the study in r²SCAN, the last electron at a charge of −3 is bound hardly more deeply, if at all, than one that traps itself in the perfect crystal, which gains 0.32 eV with its self-interaction avoided. So it may belong or pass to the host, and that charge may not be stable."]}, "run_times": {"this_property": ["Our DFT code, r²SCAN DFPT permittivity and Born charges with their ground state (12 atoms, 84 k-points, further k-points of its own for the field's response): 10 s on 16 vCPUs (AMD EPYC).", "Our DFT code, RPA@r²SCAN dielectric matrix at one q-point with its ground state (12 atoms, 5 k-points, 1,070 empty bands, 150 eV screening cutoff): 19 s on 16 vCPUs (Intel Xeon).", "Our DFT code, DD-RSH-CAM single point (12 atoms, 60 k-points): 40 s on 16 vCPUs (Intel Xeon).", "Our DFT code, DD-RSH-CAM's screened stand-in single point with band energies (12 atoms, 60 k-points, bands at 3 k-points): 65 s on 16 vCPUs (Intel Xeon).", "Our DFT code, r²SCAN single point (12 atoms, 84 k-points): 6 s on 4 vCPUs (Intel Xeon 6975P-C).", "Our DFT code, HSE06 single point with band energies (12 atoms, 60 k-points, bands at 3 k-points): 42 s on 16 vCPUs (Intel Xeon).", "Our DFT code, r²SCAN single point with band energies (12 atoms, 180 k-points, bands at 4 k-points): 26 s on 4 vCPUs (Intel Xeon 6975P-C).", "Our DFT code, r²SCAN DFPT Γ-point phonons, permittivity and Born charges with their ground state (12 atoms, 84 k-points, further k-points of its own for the field's response): 33 s on 4 vCPUs (AMD EPYC 9R45).", "pydefect, finite-size charge corrections, 28 runs: 1 to 5 s each on 4 vCPUs, summing to 68 s.", "Its runs, timed or not, include those on the perfect crystal, and the semilocal search for the defect's structures."]}}